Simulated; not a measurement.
{"layers_of": "Cp", "formula": "C5H5", "series": "Only the coverage changes.", "abbreviations": {"Cp": "cyclopentadienyl, C5H5"}, "face": "γ-TiAl(110)", "about": "Part of a network of reactions for the thermal atomic layer deposition of TiAl on itself. The slab was cut from the crystal at rev-vdW-DF2's lattice (a = 2.808, c = 4.064 Å), and is 8.4 Å thick, with its lowest 57% of atoms held and Al outermost. Its indices are those of the usual four-atom cell, whose a is √2 times that one. In rev-vdW-DF2 it had the lowest surface energy, by only 1 to 3%, of 8 endings of 5 low-index faces that aren't polar, each in its smallest cell, at chemical potentials midway between those of the film's equilibria with its two neighbouring solids. In rev-vdW-DF2's tests of this slab with Cl, CO and an adatom, a finer k-mesh than the energies' moved an energy of adsorption by up to 0.02 eV (1.3%), a wider cell (where the site was the same) by 0.02 eV (1.4%), and more held layers by 0.09 eV (6.0%), where the percentages are of those energies' mean size. The film is taken to be this form of the crystal, though it may grow in another, or be amorphous. The clean slab has no moment in rev-vdW-DF2, but r²SCAN+rVV10 has a magnetic state that is 5 meV an atom lower, which isn't used.", "method": "Plane-wave PAW DFT in our DFT code. rev-vdW-DF2 made the structures and vibrations, from starts that learned potentials proposed, and r²SCAN+rVV10, optB88-vdW and RPBE are single points on those structures. optB88-vdW is close kin to rev-vdW-DF2, so their agreement shows little. RPBE has no dispersion, so it binds large fragments too weakly, to the slab and to each other. A star marks what is adsorbed. Energies are electronic, with no zero-point energy unless they say so. PET-MAD ran with D3 dispersion. The slab is Al48Ti36, with its lowest 48 atoms held, in a cell of 1.37 nm² by 27.5 Å, with a dipole correction. Its k-mesh is 2×2 shifted for structures and 3×3 for energies, which are extrapolated from a Gaussian smearing of 0.2 eV. Each energy had a search for lower electronic states. rev-vdW-DF2's also tested for a magnet, and the other methods have spin only where it found one. Each layer is the lowest that was found with every copy whole and touching the slab, and with no atom of the slab over about 1.8 Å from its site. It has to repeat with the cell, so an order that doesn't fit is missed. Copies may not come within bonding distance, of about 1.25 single bonds, except by metal, Si or B atoms, or as bare P. Nothing here tests a layer against breaking up, or against a compound of the film. The cell holds only a few copies, and some counts can't pack evenly in it. So where the binding jumps, and by how much, depends on the cell as well as on the ligand. ", "known_errors": ["Against 9 binding energies of H, O and small molecules on Ru, Rh and Ir, derived from measurements, the mean absolute error was 0.33 eV (29% of the mean size) in rev-vdW-DF2, 0.49 (43%) in r²SCAN+rVV10, 0.33 (29%) in optB88-vdW and 0.29 (25%) in RPBE. In rev-vdW-DF2, all of them were too strong. RPBE's error is mostly that of NH₃ and two alkanes, which it binds too weakly or not at all. In rev-vdW-DF2, 7 differences between them of over 0.2 eV (0.61 on average) were 25% off, and 100% had the right sign. So rev-vdW-DF2 missed our pass mark (0.2 eV and 25%, with differences under 50% off and 85% right in sign). Trends between faces are barely tested. No measured case had a halogen, a precursor or a large ligand, or was on Mo or a compound.", "Against the 7 densest layers seen in vacuum on Ru and Rh, the mean absolute error was 0.10 of a layer (17% of the mean size) in rev-vdW-DF2, 0.14 (23%) in r²SCAN+rVV10, 0.10 (17%) in optB88-vdW and 0.08 (14%) in RPBE. Ours end where one more molecule binds by under 30 kT, partly at assumed temperatures, and Cl's and Br's were 56% and 31% too dense in rev-vdW-DF2, though slow sticking may limit the measured ones. Against 2 measured falls of binding with coverage on Ru, the mean absolute error was 0.18 eV (41% of the mean size) in rev-vdW-DF2, 0.15 (34%) in r²SCAN+rVV10, 0.18 (40%) in optB88-vdW and 0.07 (16%) in RPBE. So rev-vdW-DF2 met our pass mark (20% in the layers, and 0.2 eV and 50% in the falls). No measured case was of a large ligand, or on Mo or a compound.", "For 42 random fragments and faces, a search twice as long from another seed differed by 0.010 eV a copy on average over 216 counts (4% of their mean change with coverage), and 0.24 at worst, where no atom of the slab had moved by over 0.8 Å. Where one had, it was 0.037 eV a copy on average over 69 counts (11% of their mean change with coverage), and 0.23 at worst.", "In 54 random cases with no spin in the narrower cells, VASP's r²SCAN+rVV10 gave the changes in a copy's mean energy with coverage within 0.011 eV of this program's on average (2.4% of their mean size), and 0.05 eV at worst."], "search": "At each count the learned potential PET-MAD began 80 to 96 relaxations, of ordered and random arrangements and of changes to the lowest. Another learned potential also ranked the lowest, with short anneals. DFT relaxed up to 4 of each count, and a lower one may exist.", "reaction": "5 CH4(g) → (Cp)* + 7.5 H2(g)", "how_to_read": "A further copy's energy is the mean for those added since the row before. Structures have z from the clean slab's highest atom, and leave out H. Distances between copies leave out H.", "clean_face_in_rev-vdW-DF2": {"sides_Å": [[12.19, 0.0], [-4.06, 11.23]], "repeats_of_its_smallest_cell": 12, "work_function_eV": 4.29, "highest_atoms_Å": "Ti 6.10 0.00 -1.32; Ti 2.03 0.00 -1.32; Ti 10.16 0.00 -1.32; Ti 6.09 2.81 -1.32; Ti 2.03 2.81 -1.32; Ti 10.16 2.81 -1.32; Ti 6.09 5.62 -1.32; Ti 2.03 5.62 -1.32; Ti -2.03 5.62 -1.32; Ti 6.09 8.43 -1.32; Ti 2.03 8.43 -1.32; Ti -2.03 8.42 -1.32; Al 8.13 1.40 0.00; Al 4.06 1.40 0.00; Al 0.00 1.40 0.00; Al 8.13 4.21 0.00; Al 4.06 4.21 0.00; Al 0.00 4.21 0.00; Al 8.13 7.02 0.00; Al 4.06 7.02 0.00; Al 0.00 7.02 0.00; Al 8.13 9.83 0.00; Al 4.06 9.83 0.00; Al 0.00 9.83 0.00"}, "layers": [{"copies": 1, "per_nm²": 0.7, "each_further_copy_eV": {"rev-vdW-DF2": 5.32, "r²SCAN+rVV10": 6.08, "optB88-vdW": 5.24, "RPBE": 6.55, "range": "1.31 eV, 23% of their mean size (0.84 eV without RPBE)", "signs": "agree"}, "in_rev-vdW-DF2": {"copies_by_their_bonds": {"C to 1 Al (×2)": 1}, "bonds_to_the_slab_Å": {"C–Al": "2.31"}, "mean_bader_charge_e": -0.75, "work_function_eV": 4.24, "largest_move_of_a_slab_atom_Å": 0.19, "structure_Å": "C -0.21 6.77 2.46; C -1.06 5.63 2.41; C -0.25 4.47 2.46; C 1.12 4.90 2.62; C 1.14 6.29 2.62"}}, {"copies": 2, "per_nm²": 1.5, "each_further_copy_eV": {"rev-vdW-DF2": 5.3, "r²SCAN+rVV10": 6.08, "optB88-vdW": 5.21, "RPBE": 6.57, "range": "1.36 eV, 23% of their mean size (0.87 eV without RPBE)", "signs": "agree"}, "mean_of_all_copies_eV": {"rev-vdW-DF2": 5.31, "r²SCAN+rVV10": 6.08, "optB88-vdW": 5.23, "RPBE": 6.56}, "in_rev-vdW-DF2": {"copies_by_their_bonds": {"C to 1 Al (×2)": 2}, "bonds_to_the_slab_Å": {"C–Al": "2.31 to 2.32"}, "to_the_nearest_other_copy_Å": "4.66", "mean_bader_charge_e": -0.75, "work_function_eV": 4.24, "largest_move_of_a_slab_atom_Å": 0.18, "structure_Å": "C 3.78 4.48 2.45; C 3.01 5.67 2.40; C 3.90 6.78 2.46; C 5.23 6.26 2.62; C 5.16 4.87 2.61; C 0.27 1.13 2.45; C 1.05 -0.05 2.40; C 0.17 -1.16 2.46; C -1.16 -0.66 2.61; C -1.10 0.74 2.61"}}, {"copies": 3, "per_nm²": 2.2, "each_further_copy_eV": {"rev-vdW-DF2": 5.52, "r²SCAN+rVV10": 6.28, "optB88-vdW": 5.4, "RPBE": 7.01, "range": "1.61 eV, 27% of their mean size (0.88 eV without RPBE)", "signs": "agree"}, "mean_of_all_copies_eV": {"rev-vdW-DF2": 5.38, "r²SCAN+rVV10": 6.15, "optB88-vdW": 5.29, "RPBE": 6.71}, "in_rev-vdW-DF2": {"copies_by_their_bonds": {"C to 1 Al (×2)": 3}, "bonds_to_the_slab_Å": {"C–Al": "2.28 to 2.41"}, "to_the_nearest_other_copy_Å": "3.58 to 3.75", "mean_bader_charge_e": -0.75, "work_function_eV": 4.33, "largest_move_of_a_slab_atom_Å": 0.19, "structure_Å": "C 8.18 -1.02 2.54; C 9.48 -0.43 2.64; C 9.34 0.95 2.58; C 7.94 1.26 2.43; C 7.23 0.03 2.46; C -1.52 8.86 2.60; C -0.27 9.57 2.53; C 0.76 8.60 2.48; C 0.17 7.31 2.45; C -1.25 7.49 2.57; C 3.58 4.91 2.31; C 4.81 4.30 2.62; C 5.78 5.30 2.84; C 5.16 6.55 2.70; C 3.80 6.35 2.34"}}, {"copies": 4, "per_nm²": 2.9, "each_further_copy_eV": {"rev-vdW-DF2": 5.56, "r²SCAN+rVV10": 6.38, "optB88-vdW": 5.41, "RPBE": 7.04, "range": "1.63 eV, 27% of their mean size (0.97 eV without RPBE)", "signs": "agree"}, "mean_of_all_copies_eV": {"rev-vdW-DF2": 5.42, "r²SCAN+rVV10": 6.21, "optB88-vdW": 5.32, "RPBE": 6.79}, "in_rev-vdW-DF2": {"copies_by_their_bonds": {"C to 1 Al (×2)": 4}, "bonds_to_the_slab_Å": {"C–Al": "2.26 to 2.49"}, "to_the_nearest_other_copy_Å": "3.52 to 3.53", "mean_bader_charge_e": -0.74, "work_function_eV": 4.4, "largest_move_of_a_slab_atom_Å": 0.18, "structure_Å": "C -1.38 10.28 2.70; C -1.86 11.58 2.82; C -0.77 12.48 2.64; C 0.39 11.73 2.39; C 0.02 10.33 2.38; C 6.75 4.66 2.70; C 6.26 5.95 2.82; C 7.35 6.86 2.64; C 8.51 6.11 2.39; C 8.15 4.70 2.38; C -0.32 5.07 2.39; C 0.86 4.35 2.65; C 1.93 5.27 2.83; C 1.42 6.56 2.70; C 0.02 6.49 2.38; C 3.76 10.69 2.39; C 4.94 9.97 2.66; C 6.00 10.90 2.83; C 5.49 12.18 2.70; C 4.09 12.10 2.38"}}, {"copies": 5, "per_nm²": 3.7, "each_further_copy_eV": {"rev-vdW-DF2": 6.18, "r²SCAN+rVV10": 6.91, "optB88-vdW": 6.06, "RPBE": 7.93, "range": "1.87 eV, 28% of their mean size (0.85 eV without RPBE)", "signs": "agree"}, "mean_of_all_copies_eV": {"rev-vdW-DF2": 5.58, "r²SCAN+rVV10": 6.35, "optB88-vdW": 5.47, "RPBE": 7.02}, "in_rev-vdW-DF2": {"copies_by_their_bonds": {"C to 1 Al (×2)": 4, "C to 1 Al": 1}, "bonds_to_the_slab_Å": {"C–Al": "2.12 to 2.41"}, "to_the_nearest_other_copy_Å": "3.09 to 3.28", "mean_bader_charge_e": -0.73, "work_function_eV": 4.26, "largest_move_of_a_slab_atom_Å": 0.21, "structure_Å": "C 0.86 10.60 2.98; C -0.34 10.11 2.35; C -1.16 11.24 2.08; C -0.46 12.41 2.46; C 0.78 11.98 3.06; C 8.12 9.71 2.93; C 9.03 8.82 3.54; C 8.71 7.52 3.16; C 7.61 7.56 2.25; C 7.22 8.96 2.14; C 8.67 3.45 3.10; C 9.67 2.46 3.36; C 9.22 1.25 2.87; C 7.94 1.44 2.24; C 7.60 2.85 2.44; C 4.55 4.55 3.08; C 3.52 4.92 2.18; C 3.50 6.39 2.16; C 4.52 6.83 3.04; C 5.18 5.70 3.58; C 0.95 5.54 3.78; C 0.34 4.45 3.15; C -0.58 4.93 2.18; C -0.52 6.40 2.23; C 0.42 6.72 3.25"}}, {"copies": 7, "per_nm²": 5.1, "mean_of_all_copies_eV": {"rev-vdW-DF2": 5.93, "r²SCAN+rVV10": 6.71, "optB88-vdW": 5.8, "RPBE": 7.58}, "in_rev-vdW-DF2": {"copies_by_their_bonds": {"C to 1 Al": 4, "C to 1 Al (×2)": 1, "C to 1 Al (×2); C to 1 Al and 1 Ti; C to 1 Al and 2 Ti": 1, "C to 1 Al (×2); C to 1 Al and 1 Ti; C to 2 Ti": 1}, "bonds_to_the_slab_Å": {"C–Al": "2.07 to 2.32", "C–Ti": "2.12 to 2.55"}, "to_the_nearest_other_copy_Å": "3.07 to 3.26", "mean_bader_charge_e": -1.1, "work_function_eV": 4.38, "largest_move_of_a_slab_atom_Å": 1.78, "structure_Å": "C -0.80 6.41 2.82; C 0.42 7.01 3.37; C 1.22 6.01 3.87; C 0.55 4.75 3.71; C -0.67 4.98 3.11; C -0.30 11.33 4.61; C -0.01 10.38 3.67; C -1.28 9.81 3.16; C -2.32 10.49 3.95; C -1.73 11.40 4.78; C 8.75 2.72 2.35; C 7.89 1.59 2.44; C 6.56 2.10 2.63; C 6.60 3.48 2.57; C 7.96 3.90 2.35; C 10.75 -0.44 2.91; C 10.13 -0.39 4.13; C 10.44 0.87 4.75; C 11.25 1.59 3.92; C 11.48 0.83 2.68; C 7.71 7.41 3.03; C 8.00 6.64 4.15; C 6.77 6.10 4.66; C 5.73 6.56 3.88; C 6.27 7.36 2.78; C 3.06 1.76 1.87; C 2.12 1.76 0.68; C 1.49 3.18 0.78; C 2.65 4.00 1.33; C 3.34 3.06 2.23; C 2.13 8.94 0.59; C 2.76 9.46 1.82; C 3.42 8.44 2.44; C 3.38 7.22 1.65; C 2.31 7.40 0.57"}}], "denser_layers": "With 8 copies DFT's relaxations left no such layer: one of the slab's atoms left its site (2 starts). So the last row is where the search ended, and a real layer may saturate before or after it.", "whether_the_methods_agree_on_further_copies": {"margin_eV": 0.05, "on_each_member's_sign": {"agree": 5, "disagree": 0}, "on_each_pair's_order": {"agree": 8, "disagree": 0, "too_close_to_tell": 2}}, "doubts": ["Some of these results are doubtful; see the notes after them."], "notes_on_the_results": {"doubts": ["With 7 in the cell, atoms of the slab move by up to 1.8 Å, which the listed structures don't show. So those energies include a lifting of atoms or a rebuilding of the face, which wasn't searched for itself. They can lie several eV a cell above the lowest, so no further copy's energy is listed between such a row and the next."]}, "run_times": ["a search for a fragment's layers with the learned potential PET-MAD (174 atoms): 7,726 s on 16 vCPUs (Intel Xeon).", "anneals by molecular dynamics, and relaxations with a learned potential, and not DFT, 7 runs (94 to 164 atoms): 108 to 153 s each on one shared H100.", "relaxations with a learned potential, and not DFT, 7 runs (94 to 164 atoms): 2 to 4 s each on one shared H100.", "rev-vdW-DF2 relaxation of a slab in our DFT code, 28 runs (84 to 164 atoms): 24 to 632 s each on 16 vCPUs (AMD EPYC).", "rev-vdW-DF2 single point on a slab in our DFT code, with a search for lower electronic states, 8 runs (84 to 154 atoms): 22 to 459 s each on 16 vCPUs (AMD EPYC).", "r²SCAN+rVV10 single point on a slab in our DFT code, with a search for lower electronic states, 7 runs (84 to 154 atoms): 122 to 231 s each on 16 vCPUs (AMD EPYC).", "optB88-vdW single point on a slab in our DFT code, with a search for lower electronic states, 7 runs (84 to 154 atoms): 37 to 80 s each on 16 vCPUs (AMD EPYC).", "RPBE single point on a slab in our DFT code, with a search for lower electronic states, 7 runs (84 to 154 atoms): 27 to 70 s each on 16 vCPUs (AMD EPYC)."]}